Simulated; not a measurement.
{"formula": "Rb3VO(CO3)(O2)2", "space_group": "Cm", "property": "surface energy and band edges", "of": {"face": "(1 1 -1)", "terminations": ["Rb, with O at 0.80 Å beneath it as cut", "Rb, with O at 0.25 Å and 2 O at 0.54 Å beneath it as cut"]}, "method": {"name": "r²SCAN on a slab", "program": "dft"}, "notes": ["The cut breaks 23.1 Rb–O (2.80 to 3.17 Å) bonds per nm², for the two new faces together.", "The slab's two sides differ, so its energy and stress are their means, and any pair of numbers is in the order of the terminations.", "The slab is bare and stoichiometric. A learned potential (PET-OMat) chose its cut.", "The remaining notes are on the crystal's structure and ground state.", "In a chromate or an alkali metal's vanadate, the gap in r²SCAN can be too wide, as four were by 15 to 23% in our tests."], "caution": "Some of these results are doubtful; see the notes after them.", "values": {"mean_surface_energy_J_per_m2": null, "ionisation_energy_eV": null, "electron_affinity_eV": null}, "structure": {"cell": {"a": 9.122, "b": 9.632, "c": 5.845, "beta": 122.93}, "sites": [["Rb", "2a", 0, 0, 0], ["Rb", "4b", 0.0328, 0.282, 0.5473], ["V", "2a", 0.4025, 0, 0.9114], ["C", "2a", 0.7346, 0, 0.252], ["O", "2a", 0.2982, 0, 0.581], ["O", "2a", 0.6387, 0, 0.3513], ["O", "2a", 0.6465, 0, 0.9827], ["O", "2a", 0.8986, 0, 0.3937], ["O", "4b", 0.2925, 0.1334, -0.0013], ["O", "4b", 0.4251, 0.199, 0.9722]], "relaxed_in": "r²SCAN", "starting_structure": "a calculated one from the Open Quantum Materials Database", "slab": {"atoms": 65, "thickness_A": 24.9, "surface_cell": {"a": 6.63, "b": 7.01, "gamma": 111.3}}}, "ground_state": {"method": "r²SCAN", "program": "dft", "energy_above_hull_meV_per_atom": 51, "magnetic_order": "none"}, "notes_on_the_results": {"notes": ["Those differ slightly, which adds to the error of any difference between the runs, and can by itself fail a check.", "As cut, the slab has an electric field inside, from a polar cut or from charge that passes between its sides, and it wasn't relaxed. Another termination of this face needn't have one. Such a field tilts a slab's levels, and makes its energy depend on its thickness. So its figures are unreliable, and none is given as a value."], "on_the_method": {"known_error": "None applies, since it gives no value."}}, "run_times": {"this_property": ["The learned potential PET-OMat, first guess at the structure, which DFT may not use (13 atoms): 8 s on 4 vCPUs (AMD EPYC).", "The learned potential PET-OMat, screening and relaxations of candidate slabs, 5 runs (at most 128 atoms): from 2.7 min (1 face) to 10 min (12 faces) on 16 vCPUs (AMD EPYC), summing to 24 min.", "r²SCAN relaxation in a fixed cell, 2 runs (9 k-points, cell with vacuum, 8 steps): 30 s (39 atoms) and 47 s (65 atoms) on 16 vCPUs (AMD EPYC).", "r²SCAN single point, 9 runs: from 10 s (26 atoms, 40 k-points) to 2.4 min (130 atoms, 6 k-points, cell with vacuum) on 16 vCPUs (AMD EPYC), summing to 6.6 min.", "r²SCAN single point, 5 runs: from 13 s (13 atoms, 80 k-points) to 25 s (39 atoms, 6 k-points, cell with vacuum) on 4 vCPUs, summing to 84 s.", "r²SCAN single point with band energies (65 atoms, 12 k-points, bands at 29 k-points, cell with vacuum): 63 s on 16 vCPUs (AMD EPYC).", "r²SCAN single point with band energies, 2 runs (13 atoms, bands at 1 k-point): 9 s (36 k-points) and 11 s (45 k-points) on 4 vCPUs (Intel Xeon).", "HSE06 single point with band energies (13 atoms, 45 k-points, bands at 3 k-points): 20 s on 16 vCPUs (AMD EPYC).", "HSE06 single point (39 atoms, 6 k-points, cell with vacuum): 50 s on 16 vCPUs (AMD EPYC).", "r²SCAN single point, 2 runs (65 atoms, cell with vacuum): 3.7 min (12 k-points) and 16 min (72 k-points) on 16 vCPUs.", "Together these used 14 vCPU-hours.", "These runs were for 6 cuts of its faces together."]}}